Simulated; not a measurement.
{"formula": "CsAgLaCl5", "space_group": "C2/c", "property": "refractive index and optical absorption", "method": {"name": "r²SCAN+rVV10 by independent particles, moved to HSE06's gap, without excitons, local fields, phonons or spin–orbit coupling", "program": "dft", "known_error": "In our tests on 54 crystals with direct gaps over 1.2 eV, it missed the refractive index measured below the gap by 3% on average, while Abbe numbers were about a quarter too high, and absorption near the edge was often only half the measured."}, "notes": ["r²SCAN+rVV10 misplaces the f levels of La, so the transitions from or to them are unreliable.", "The onsets rest on HSE06's gap, which is too narrow in such halides, and leave out excitons, which lower a real edge and so take back part of that error. In our tests on five, that gap lay from 1.5 eV under the measured edge of absorption to 0.3 above it.", "The remaining notes are on the crystal's structure and ground state.", "r²SCAN+rVV10 puts Cu's and Ag's filled d levels too high, so such a compound's gap is typically 1 to 2 eV too narrow, and can close."], "caution": "Some of these results are doubtful; see the notes after them.", "structure": {"cell": {"a": 8.737, "b": 12.562, "c": 10.223, "beta": 106.76}, "sites": [["Cs", "4e", 0, 0.3569, 0.25], ["Ag", "4e", 0, 0.6727, 0.25], ["La", "4a", 0, 0, 0], ["Cl", "4e", 0, 0.0872, 0.25], ["Cl", "8f", 0.1086, 0.1999, 0.5988], ["Cl", "8f", 0.1845, 0.4314, 0.9541]], "relaxed_in": "r²SCAN+rVV10", "starting_structure": "a calculated one from the Alexandria database"}, "values": {"refractive_index_at_long_wavelengths": 1.71, "electronic_permittivity": 2.92, "refractive_index_at_589_nm": 1.74, "refractive_index_at_589_nm_by_polarisation": {"at 35° from a": 1.71, "at 52° from c": 1.75, "along b": 1.76}, "birefringence_at_long_wavelengths": 0.039, "birefringence_at_589_nm": 0.044, "abbe_number": 35, "onset_of_direct_absorption_at_1_per_μm_eV": 4.99, "onset_above_band_gap_eV": 0.11, "onset_of_direct_absorption_at_10_per_μm_eV": 5.32, "direct_absorption_at_589_nm_per_μm": 0, "efficiency_of_an_ideal_solar_cell_0.5_μm_thick_by_direct_absorption_percent": 0.0}, "ground_state": {"method": "r²SCAN+rVV10", "program": "dft", "energy_above_hull_meV_per_atom": 94, "magnetic_order": "none"}, "notes_on_the_results": {"notes": ["Every transition is moved up by 0.99 eV, which makes the least direct gap 4.88 eV, as in HSE06. That is also its band gap.", "The transition across r²SCAN+rVV10's least direct gap, at Γ, is weak: its Kane energy 2|p|²/m is 0.41 eV, as a mean over polarisations. The first transition at that point whose mean Kane energy is 1 eV or more lies 1.94 eV higher.", "Some polarisation reaches 1 per μm at 4.90 eV, and at 5.11 eV all of them do, a spread of 0.21 eV. The first polarisation lies along a and the last along b, 90° apart.", "Up to 12 eV, the mean ε₂, smoothed by 0.1 eV, has peaks of 1.5 at 6.0 eV, 3.1 at 8.0 eV and 3.3 at 9.4 eV.", "Spin–orbit coupling, which is left out, narrows the band gap by 0.10 eV, and may move the onsets by as much."]}, "run_times": {"this_property": ["HSE06 single point with band energies (16 atoms, 12 k-points, bands at 6 k-points): 32 s on 16 vCPUs (Intel Xeon).", "r²SCAN+rVV10 single point with independent-particle optics (16 atoms, 30 k-points, 191 bands, k·p interpolation between the k-points): 2.6 min on 4 vCPUs (Intel Xeon).", "r²SCAN+rVV10 single point with independent-particle optics (16 atoms, 30 k-points, 1 k-point for the optics, 68 empty bands): 61 s on 4 vCPUs (Intel Xeon).", "Together these used 23 vCPU-minutes."]}}